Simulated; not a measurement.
{"formula": "LaBi3Te6", "space_group": "P2_1/m", "property": "point defect", "of": {"defect": "Pb on Bi's site", "site": ["Bi", "2e", 0.6028, 0.25, 0.1483]}, "method": {"name": "HSE06 supercell at one k-point, with the atoms held where r²SCAN+rVV10 left them after a search in PBEsol, and corrected for its size", "program": "VASP 6.6.1, with our DFT code for the band gap and the permittivities, and pydefect 0.10.1 for the correction"}, "notes": ["Spin–orbit coupling is left out, and could move a level in the 6p shell of Pb by half an eV or more, though hardly one in its 6s shell.", "Only the nearest neighbours are listed, so longer bonds may be left out.", "A shallow level's depth isn't the hybrid's own, since the model takes its mass and permittivity from the study in r²SCAN.", "The remaining notes are on the crystal's structure and ground state.", "The ground state's band edges weren't searched for again with spin–orbit coupling, so its gap with that may be too wide. The ground state's two gaps alone don't show whether spin–orbit coupling has inverted the bands.", "Without spin–orbit coupling, the gap in r²SCAN+rVV10 of a compound of Pb, Bi or Po can be far wider than the real one, as it is in PbTe and Bi₂Te₃.", "With spin–orbit coupling a gap in r²SCAN+rVV10 is usually too narrow, unless the bands are inverted, so it needn't be nearer the real one than the gap without."], "caution": "Some of these results are doubtful; see the notes after them.", "values": {"host_band_gap_eV": 1.13, "stable_charges": [0, -1], "transition_levels": [{"charges": "0/-1", "above_valence_band_eV": 0.0, "below_conduction_band_eV": 1.13, "kind": "shallow acceptor"}]}, "structure": {"cell": {"a": 13.141, "b": 4.403, "c": 13.132, "beta": 110.34}, "sites": [["La", "2e", 0.1959, 0.25, 0.0437], ["Bi", "2e", 0.3423, 0.25, 0.4501], ["Bi", "2e", 0.6028, 0.25, 0.1483], ["Bi", "2e", 0.9598, 0.25, 0.6953], ["Te", "2e", 0.1217, 0.25, 0.4759], ["Te", "2e", 0.2342, 0.25, 0.8005], ["Te", "2e", 0.5626, 0.25, 0.3862], ["Te", "2e", 0.6011, 0.25, 0.9201], ["Te", "2e", 0.7577, 0.25, 0.7478], ["Te", "2e", 0.9721, 0.25, 0.1081]], "relaxed_in": "r²SCAN+rVV10", "starting_structure": "a calculated one from the Alexandria database"}, "ground_state": {"method": "r²SCAN+rVV10", "program": "our DFT code", "energy_above_hull_meV_per_atom": 27, "magnetic_order": "none"}, "notes_on_the_results": {"notes": ["Charges from +1 to −1 were calculated, in a supercell of 60 atoms whose images lie 13.1 Å apart. There, at one mean-value k-point, away from Γ, VASP relaxed ten defect structures with PBEsol, and then, with r²SCAN+rVV10, the best at each charge that the defect held. A relaxation stops, often at its first step in the second functional, once it is predicted to gain under 4 meV more in the first or 8 meV in the second, and that gain is counted. One that runs out of steps may have up to 50 meV left. The size correction (after Kumagai and Oba) uses a static permittivity of 25 to 43 by axis. Of three sites it is on the one that is lowest at a charge of −1, by 0.02 and 0.11 eV in PBEsol. Its other charges were started only there, and on another site its levels may differ.", "VASP then ran HSE06 on two of the defect's structures and on the perfect cell, with the atoms held. Those are the states that were stable in r²SCAN or might become so, and the hybrid hasn't tested any other charge. The valence-band top is the perfect cell's highest level, moved by r²SCAN's step from its k-point to the true top, and the gap of 1.1 eV is HSE06's by our DFT code. These values leave out spin–orbit coupling, which narrows the ground state's gap by 0.79 eV.", "As the Fermi level rises through the gap, the defect's charge goes from 0 to −1. (0/−1) is shallow: no deeper state of its hole was found, and a hydrogen-like model with a calculated band mass of 0.78 free-electron masses binds it by under 0.01 eV. No positive state was found to be stable in the gap.", "Counting from the valence-band top, the study from r²SCAN+rVV10's energies, in the same gap, has (0/−1) shallow, under 0.01 eV from the valence-band top by a hydrogen-like model.", "At a charge of −1, it has 6 Te at 3.06 to 3.35 Å, where Bi had 6 Te at 2.98 to 3.34 Å.", "In HSE06 some of the charge is in a band at a charge of 0, so that state is left out.", "These further numbers aren't settled. A state at a charge of 0 isn't counted, since some of the charge is in a band. If it is counted, then by HSE06's own states, at 0 and −1, (0/−1) lies 0.00 eV inside the valence band. The energy of so spread a hole depends on the cell. At its one k-point, the perfect crystal's highest filled level lies 0.16 eV below the valence-band top, and the hole gains up to 0.06 eV by exchange with itself."], "on_the_method": {"known_error": "Only two deep acceptors' levels were checked, which were 0.06 and 0.13 eV deeper than measured."}}, "run_times": {"this_property": ["Our DFT code, r²SCAN single point (20 atoms, 18 k-points): 17 s on 4 vCPUs (AMD EPYC).", "Our DFT code, r²SCAN single point (20 atoms, 56 k-points): 16 s on 16 vCPUs (AMD EPYC).", "Our DFT code, r²SCAN single point with band energies, 4 runs (20 atoms): from 13 s (36 k-points, bands at 4 k-points) to 28 s (18 k-points, bands at 45 k-points) on 16 vCPUs (AMD EPYC), summing to 90 s.", "Our DFT code, HSE06 single point with band energies (20 atoms, 18 k-points, bands at 3 k-points): 6.2 min on 32 vCPUs (AMD EPYC).", "Our DFT code, r²SCAN DFPT Γ-point phonons, permittivity and Born charges with their ground state (20 atoms, 36 k-points, 256-point k-mesh for the field's response in a reduced basis): 54 min on 16 vCPUs (AMD EPYC).", "Our DFT code, r²SCAN DFPT permittivity and Born charges with their ground state (20 atoms, 140 k-points, further k-points of its own for the field's response): 6.6 min on 16 vCPUs (AMD EPYC).", "pydefect, finite-size charge corrections, 10 runs: 2 to 4 s each on 4 vCPUs (Intel Xeon), summing to 22 s.", "Its runs, timed or not, include those on the perfect crystal, and the semilocal search for the defect's structures."]}}